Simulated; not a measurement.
{"formula": "NaYSiO4", "space_group": "Pnma", "property": "band gap", "method": {"name": "HSE06, without phonons or spin–orbit coupling, but for the values that name the coupling", "program": "dft"}, "notes": ["Coordinates of k are in the reciprocal axes of the conventional cell."], "caution": "The crystal's structure or ground state is in some doubt; see the notes after the results.", "values": {"band_gap_eV": 6.07, "gap_type": "indirect", "valence_top_at": "zone-boundary point k = (0.5, 0, 0.5)", "conduction_bottom_at": "Γ", "least_direct_gap_eV": 6.24, "least_direct_gap_at": "Γ", "band_gap_with_spin_orbit_eV": 6.07}, "structure": {"cell": {"a": 11.157, "b": 6.413, "c": 5.125}, "sites": [["Na", "4a", 0, 0, 0], ["Y", "4c", 0.2197, 0.25, 0.499], ["Si", "4c", 0.401, 0.25, 0.9367], ["O", "4c", 0.038, 0.25, 0.6698], ["O", "4c", 0.388, 0.25, 0.2498], ["O", "8d", 0.1704, 0.552, 0.2971]], "relaxed_in": "r²SCAN", "starting_structure": "a measured one from the Crystallography Open Database"}, "ground_state": {"method": "r²SCAN", "program": "dft", "energy_above_hull_meV_per_atom": 0, "band_gap_eV": 4.98, "magnetic_order": "none"}, "notes_on_the_results": {"notes": ["Spin–orbit coupling doesn't change the gap in r²SCAN on this structure, and so is taken not to change HSE06's.", "The remaining notes are on the crystal's structure and ground state.", "The crystal's relaxation began in space group Pna2_1 with 28 atoms in the primitive cell, and ended within 0.03 Å of the higher symmetry of space group Pnma.", "Learned potentials relaxed some other structures of this formula and put them higher, and DFT didn't calculate them, so one may still be lower."], "on_the_method": {"known_error": "In our tests on 19 crystals other than halides to which it gave over 6 eV, HSE06 missed the measured gap, mostly an edge of absorption, by 0.65 eV on average, and was usually too narrow."}}, "run_times": {"this_property": ["HSE06 single point with band energies (28 atoms, 18 k-points, bands at 6 k-points): 43 s on 16 vCPUs (AMD EPYC).", "r²SCAN+SOC single point with band energies (28 atoms, 24 k-points, with a search for the band edges over many further k-points): 28 s on 16 vCPUs (AMD EPYC).", "Together these used 19 vCPU-minutes.", "Of these, the runs added for a study of the band edges with spin–orbit coupling (methods run: r²SCAN+SOC) used 7.5 vCPU-minutes.", "A calculation may also rest on runs that weren't added for it."]}}